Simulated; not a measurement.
{"formula": "Bi2Ti4O11", "space_group": "C2/m", "property": "a calculation that gave no result", "of": {"calculation": "a search for hops in a learned potential", "settings": {"ion": "O", "by": "interstitial"}}, "method": {"name": "a search for hops in a learned potential, for the crystal as relaxed in r²SCAN", "program": "UPET 0.3.1, and the DFT code"}, "structure": {"cell": {"a": 14.723, "b": 3.777, "c": 10.164, "beta": 132.79}, "sites": [["Bi", "4i", 0.3898, 0, 0.1404], ["Ti", "4i", 0.1191, 0, 0.5331], ["Ti", "4i", 0.1618, 0, 0.2183], ["O", "2a", 0, 0, 0], ["O", "4i", 0.0633, 0, 0.6683], ["O", "4i", 0.1255, 0, 0.3551], ["O", "4i", 0.2094, 0, 0.0501], ["O", "4i", 0.2994, 0, 0.7601], ["O", "4i", 0.3547, 0, 0.4291]], "relaxed_in": "r²SCAN", "starting_structure": "a calculated one from the Materials Project"}, "ground_state": {"method": "r²SCAN", "program": "dft", "energy_above_hull_meV_per_atom": 0, "magnetic_order": "none"}, "notes_on_the_results": {"notes": ["No barrier is given for interstitial O, since the search in the learned potential failed to reach the saddle of a hop that may decide the barrier, and a second search, in PET-OMat, gave no sound path either. So DFT had no sound path to calculate. The search ran in the learned potential PET-MAD, in a supercell of 51 atoms that repeats every 9.3 Å, with the crystal's lattice held. The interstitial and its saddles were then relaxed again in a cell of 306 atoms (15.7 Å), whose energies are given. The potential has no notion of charge. In PET-MAD the perfect supercell is slightly unstable: relaxed from small random shifts, its atoms end up to 0.19 Å from their sites, and its energy falls by 0.9 meV per atom, or 0.05 eV in all. The hops are those of the distorted supercell, with one of each kind standing for the rest. The interstitial can rest in several forms. Form A is at (0.00, 0.19, 0.00), with 2 Ti at 2.04 Å and 1 O at 1.47 Å. Form B, which is 0.62 eV higher, is at (0.12, 0.19, 0.34), with 2 Ti at 2.01 to 2.06 Å and 1 O at 1.46 Å. Form C, which is 0.70 eV higher, is at (0.04, 0.00, 0.21), with 1 Ti at 1.87 Å and 1 O at 1.45 Å. Form D, which is 0.70 eV higher, is at (0.06, 0.19, 0.65), with 2 Ti at 2.07 Å and 1 O at 1.44 Å. Energies are counted from the interstitial's lowest form. The interstitial's lowest hops are one from form A to form A, of 3.06 Å along b, with its saddle at 1.55 eV; one from form C to form C, in which 2 atoms move together, by 1.80 and 1.80 Å, at 1.70 eV in the smaller cell; one from form B to form D, in which 2 atoms move together, by 3.04 and 2.38 Å, at 1.93 eV in the smaller cell. A saddle that is given only for the smaller cell couldn't be followed into the larger. Of 40 candidate hops, 4 were followed to a saddle, and 1 of those proved to be several hops in a row. As the potential relaxes them, without DFT, the hops that it followed to a saddle cross the crystal along b at 1.55 eV, which is at best an upper limit. That figure doesn't count as a value. Halfway along, and roughly relaxed by the potential in the smaller cell, one hop whose saddle wasn't reached lies at 1.17 eV. The search broke down there, so that is no result. Its band had its highest image at 15.08 eV when given up, which is no result either. The search was then repeated with PET-OMat as the potential. As the potential relaxes them, without DFT, the hops that it followed to a saddle cross the crystal along b at 2.53 eV, which is at best an upper limit. That figure doesn't count as a value. Halfway along, and roughly relaxed by the potential in the smaller cell, one hop whose saddle wasn't reached lies at 1.11 eV. The search broke down there, so that is no result. Its band had its highest image at 5.87 eV when given up, which is no result either. Every barrier, place, length and energy here, but the perfect crystal's, comes from structures that the learned potential relaxed and DFT didn't. Fixed settings of the search for hops, unless a run says otherwise: BFGS relaxes the defect's forms to 0.015 eV/Å or for 150 steps, whichever comes first. A band starts with 5 to 9 images between its ends, and has springs of 1 eV/Å² and the improved tangent. FIRE moves it to 0.3 eV/Å or for 25 steps, and then, with its top image climbing and looser limits for the others, to 0.04 eV/Å or for 80 steps. A band that passes a resting place is split there. A top image that hasn't settled is then moved on its own, by BFGS. A hop is given up if its ends relax to other places, if over 0.12 eV/Å is left on its top image, or if an atom jumps over 2.2 Å between images. In a larger cell BFGS relaxes each form and saddle to 0.01 eV/Å or for 110 steps, with a saddle kept from moving along its band. Any band still running 120 minutes into the search is stopped, and so is any relaxation at 180 minutes. Within one search, any second potential only recalculates the energies, with no atom moved, and its figures aren't given here.", "In hindsight, the atoms don't move in step in the hops whose moves are 1.80 and 1.80 Å; and 3.04 and 2.38 Å, though they're said to move together. At the top of each path, at least one of them has under a third of the fastest one's pace, for the length of its move.", "The remaining notes are on the crystal's structure and ground state.", "Without spin–orbit coupling, a wide gap in r²SCAN of an oxide of Bi is typically within about 10% of the measured edge of absorption."]}, "run_times": {"this_calculation": ["The learned potential PET-MAD, relaxations and nudged elastic bands for an interstitial's hops (52 atoms, at least 4 paths, minima and saddles relaxed again with 307 atoms): 84 min on 16 vCPUs (AMD EPYC).", "The learned potential PET-OMat, relaxations and nudged elastic bands for an interstitial's hops (52 atoms, at least 5 paths, minima and saddles relaxed again with 307 atoms): 37 min on 16 vCPUs (AMD EPYC).", "Together these used 32 vCPU-hours."]}}